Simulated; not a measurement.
{"formula": "La2MgTiO6", "space_group": "P2_1/c", "property": "relaxed structure and ground state", "method": {"name": "r²SCAN", "program": "dft", "in_general": "The crystal is relaxed with density functional theory in a plane-wave PAW code, using r²SCAN, a meta-GGA functional, with spin. DFT starts from a learned potential's guess (PET-MAD or PET-OMat) where that lies near the starting structure, and from the starting structure too where the guess goes far. A few collinear magnetic orders are tried wherever a moment survives, and the relaxation keeps the starting symmetry unless such an order lowers it. All this is at 0 K, for perfectly ordered crystals, without zero-point energy, spin–orbit coupling, a Hubbard U or long-range dispersion forces."}, "values": {"volume_Å3_per_atom": 12.21, "density_g_per_cm3": 6.06, "formation_energy_eV_per_atom": -3.567, "cohesive_energy_eV_per_atom": 6.7, "band_gap_eV": 3.68, "least_direct_gap_eV": 3.68, "magnetic_order": "none"}, "structure": {"cell": {"a": 5.558, "b": 5.588, "c": 9.624, "beta": 125.19}, "sites": [["La", "4e", 0.2562, 0.0323, 0.7495], ["Mg", "2a", 0, 0, 0], ["Ti", "2d", 0.5, 0, 0.5], ["O", "4e", 0.1795, 0.0172, 0.257], ["O", "4e", 0.2632, 0.7084, 0.0403], ["O", "4e", 0.3342, 0.221, 0.042]], "relaxed_in": "r²SCAN", "starting_structure": "a measured one from the Crystallography Open Database", "before_relaxation": {"space_group": "P2_1/c", "cell": {"a": 5.547, "b": 5.562, "c": 9.603, "beta": 125.24}, "sites": [["La", "4e", 0.2562, 0.0296, 0.7504], ["Mg", "2a", 0, 0, 0], ["Ti", "2d", 0.5, 0, 0.5], ["O", "4e", 0.1819, 0.0136, 0.2556], ["O", "4e", 0.2623, 0.7013, 0.0328], ["O", "4e", 0.3345, 0.2379, 0.0552]]}}, "measured": ["Measured at an unlisted temperature: a = 5.547 Å, b = 5.562 Å, c = 9.603 Å and β = 125.24° (Lee et al., Journal of Materials Science. Letters 19, 131, 2000; COD 1521493). The relaxed volume is 0.9% larger. In the measured cell, the relaxed fractional coordinates put every atom within 0.16 Å of its measured place."], "notes_on_the_results": {"notes": ["Relaxed La₂MgTiO₆: space group P2_1/c, 20 atoms in the primitive cell, 12.21 Å³ per atom, 6.06 g/cm³", "Neighbours: La has 10 O at 2.40 to 3.18 Å [2 more O at 3.32 to 3.33 Å]. Mg has 6 O at 2.07 Å [MgO₆ octahedron]. Ti has 6 O (4 at 1.96 and 2 at 1.97 Å) [TiO₆ octahedron]. O1 has 1 Ti at 1.96 Å, 1 Mg at 2.07 Å and 4 La (2 at 2.40 to 2.56 and 2 at 3.11 to 3.18 Å). O2 has 1 Ti at 1.96 Å, 1 Mg at 2.07 Å and 3 La (1 at 2.44, 1 at 2.66 and 1 at 2.79 Å). O3 has 1 Ti at 1.97 Å, 1 Mg at 2.07 Å and 3 La (1 at 2.44, 1 at 2.66 and 1 at 2.80 Å). The shortest La–Mg distance is 3.27 Å, La–Ti 3.27 Å, La–La 3.89 Å and Mg–Ti 3.93 Å.", "Formation energy: −3.567 eV per atom, from double hcp La (space group P6_3/mmc), hcp Mg (space group P6_3/mmc), ω-Ti (space group P6/mmm, lower in r²SCAN than its usual form) and O₂ molecules.", "Magnetism: no moments survive from a start with parallel spins.", "Band gap (r²SCAN): 3.68 eV, direct, at Γ."]}, "run_times": {"this_calculation": ["r²SCAN single point (20 atoms, 36 k-points, spin-polarised): 57 s on 4 vCPUs (Intel Xeon).", "r²SCAN single point (20 atoms, 150 k-points): 6 s on 16 vCPUs (AMD EPYC).", "r²SCAN relaxation (20 atoms, 36 k-points, 7 steps): 77 s on 4 vCPUs (Intel Xeon 6975P-C).", "r²SCAN single point with band energies, 2 runs (20 atoms, 36 k-points): 10 s (bands at 15 k-points) and 19 s (bands at 91 k-points) on 4 vCPUs (AMD EPYC).", "Together these used 12 vCPU-minutes."]}}